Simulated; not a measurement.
{"formula": "CuMnHfSe4", "space_group": "Imma", "property": "lattice thermal conductivity", "of": {"temperature_K": 300}, "method": {"name": "the phonons' Boltzmann equation with three-phonon, four-phonon and isotope scattering but none by electrons or spins, and wave-like tunnelling between branches, on forces from r²SCAN", "program": "The DFT code, phono3py 4.13 and FourPhonon 1.3, with our own scripts for the force constants", "known_error": "In our test on six metals, against the lattice's part in published calculations that have the electrons' scattering, three came within 15% and three were about 2 to 4 times too high, and four carbides and nitrides that we checked for their high values were 4 to 9 times too high."}, "notes": ["The crystal is taken as perfectly ordered, and any mixing of its elements on one kind of site, as in a solid solution, would usually lower the conductivity, and greatly if their masses differ widely.", "The conductivity is a mean over directions, for the perfect lattice as it is at 0 K, whether or not that survives to this temperature.", "The force constants were fitted to the forces in 100 randomly displaced supercells, without the long-range forces of Born charges, which need a gap.", "The forces are those of the ferromagnetic state that was calculated, at 0 K. Heat that the spins carry is left out, and so is their scattering of phonons. That scattering would lower the lattice's part, above all where the spins are disordered.", "In r²SCAN the crystal has no gap, or one of under 0.1 eV. Heat that electrons carry, which is most of a good metal's, is left out, and so is their scattering of phonons. In our test, InAs, InSb and black phosphorus, whose calculated gaps are under 0.1 eV, came within 13% of their measured conductivities. Cu, TiC and θ-TaN came within 15% of the lattice's part in published calculations that have that scattering, but W was 4 times as high. Al was about 2 to 3.5 times as high as published even without it. TiN, HfN, TaC and NbC, which were checked for their high values, were 4 to 9 times as high as published lattice parts.", "The strongest bonds set the cubic forces' share, which says little of a loosely held atom.", "The carriers' medians are weighted by the heat that each mode carries, and that of the free path needn't be the product of the other two. These medians follow whichever modes still carry the heat, so more scattering can raise them.", "Branches are counted from the lowest at each wavevector.", "The phonons' mesh has 630 wavevectors, and a listed mode's share of the heat is that of all its equivalent wavevectors together. The modes nearest Γ also stand for the longer waves that the mesh misses, so their shares, and those of the lowest frequencies, depend on the mesh.", "Tunnelling between branches is in the conductivity, and is left out of the shares of the heat and of the medians.", "An element's sites are numbered in the order in which the structure lists them.", "The heat capacity and the diffusivity too are the vibrations' alone.", "The supercells' electrons are smeared by 0.2 eV, which weakens any anomaly that comes from the Fermi surface.", "Wavevectors q are in the reciprocal axes of the conventional cell.", "The values leave out spin–orbit coupling.", "The remaining notes are on the crystal's structure and ground state.", "Without a U, r²SCAN can turn an insulating sulfide or selenide with moments into a metal, as r²SCAN did GaV₄S₈ in our tests, though most such metals had no gap in HSE06 either.", "r²SCAN can give a metal moments that are too large, or that the real one lacks, and can choose the wrong order."], "values": {"conductivity_W_per_m_K": 2.7, "conductivity_by_axis_W_per_m_K": {"a": 3.3, "b": 2.6, "c": 2.2}, "isotopically_pure_conductivity_W_per_m_K": 2.7, "conductivity_in_100_nm_grains_W_per_m_K": 1.6, "conductivity_by_axis_within_one_100_nm_grain_W_per_m_K": {"a": 2.1, "b": 1.5, "c": 1.2}, "frequency_below_which_heat_is_carried_in_100_nm_grains_cm-1": {"50%": 39, "90%": 103}, "percent_of_heat_by_the_lowest_three_branches_in_100_nm_grains": 69, "lattice_thermal_diffusivity_mm2_per_s": 1.5, "isochoric_heat_capacity_MJ_per_m3_K": 1.79, "heat_carriers": {"median_free_path_nm": 68, "median_speed_km_per_s": 1.9, "median_lifetime_ps": 27, "percent_of_heat_capacity_that_carries_half_the_heat": 0.41}, "frequency_below_which_heat_is_carried_cm-1": {"50%": 31, "90%": 82}, "percent_of_heat_by_frequency_cm-1": {"0 to 20": 23, "20 to 40": 46, "40 to 60": 15, "60 to 80": 5, "80 to 100": 5, "100 to 120": 2, "over 120": 4}, "percent_of_heat_by_branch": {"1": 20, "2": 37, "3": 25, "4": 2, "5": 1, "6": 1, "7 to 42": 14}, "modes_that_carry_the_most_heat": [{"branch": 2, "at": "q = (0, 0, 1/5)", "equivalent_wavevectors": 2, "frequency_cm-1": 14, "speed_km_per_s": 2.1, "lifetime_ps": 240, "percent_of_heat": 3.5}, {"branch": 3, "at": "q = (1/9, 0, 1/5)", "equivalent_wavevectors": 4, "frequency_cm-1": 31, "speed_km_per_s": 3.8, "lifetime_ps": 46, "percent_of_heat": 3.5}, {"branch": 2, "at": "q = (0, 1/7, 0)", "equivalent_wavevectors": 2, "frequency_cm-1": 14, "speed_km_per_s": 2.2, "lifetime_ps": 200, "percent_of_heat": 3.3}, {"branch": 3, "at": "q = (1/9, 0, 0)", "equivalent_wavevectors": 2, "frequency_cm-1": 21, "speed_km_per_s": 4.2, "lifetime_ps": 75, "percent_of_heat": 3.2}, {"branch": 3, "at": "q = (0, 1/7, 0)", "equivalent_wavevectors": 2, "frequency_cm-1": 25, "speed_km_per_s": 3.9, "lifetime_ps": 62, "percent_of_heat": 3.1}, {"branch": 3, "at": "q = (0, 1/7, 1/5)", "equivalent_wavevectors": 4, "frequency_cm-1": 36, "speed_km_per_s": 3.9, "lifetime_ps": 36, "percent_of_heat": 2.9}, {"branch": 3, "at": "q = (1/9, 1/7, 1/5)", "equivalent_wavevectors": 8, "frequency_cm-1": 39, "speed_km_per_s": 3.4, "lifetime_ps": 25, "percent_of_heat": 2.8}, {"branch": 2, "at": "q = (1/9, 1/7, 1/5)", "equivalent_wavevectors": 8, "frequency_cm-1": 22, "speed_km_per_s": 2.1, "lifetime_ps": 62, "percent_of_heat": 2.8}], "heat_capacity_weighted_anharmonic_linewidth_percent_of_frequency": 3.1, "cubic_forces_at_classical_thermal_displacements_percent_of_harmonic": 23, "four_phonon_percent_of_heat_carrying_phonons_scattering": 10, "tunnelling_percent_of_conductivity": 6}, "structure": {"cell": {"a": 7.581, "b": 7.627, "c": 10.73}, "sites": [["Cu", "4e", 0, 0.25, 0.6181], ["Mn", "4a", 0, 0, 0], ["Hf", "4c", 0.25, 0.25, 0.25], ["Se", "8h", 0, 0.004, 0.2469], ["Se", "8i", 0.236, 0.25, 0.0023]], "relaxed_in": "r²SCAN", "starting_structure": "a calculated one, made by putting other elements into a structure from the Materials Project or the Crystallography Open Database and relaxing it with the learned potential PET-OMat"}, "ground_state": {"method": "r²SCAN", "program": "dft", "energy_above_hull_meV_per_atom": 22, "magnetic_order": "ferromagnetic"}, "notes_on_the_results": {"notes": ["The conductivity would be 10% higher without four-phonon scattering, and unchanged in the relaxation-time approximation.", "Our own correction for the longest sound waves, which phono3py's mesh samples poorly, gives 15% of the conductivity.", "The grains' walls are taken to scatter every phonon. The conductivity in grains includes 0.17 W/(m K) of tunnelling, which was calculated again with the walls' scattering added to the modes' widths. The values by axis within one grain include tunnelling.", "Tunnelling isn't calculated again for the mean values without four-phonon scattering and with one isotope of each element, but is held at 0.17 W/(m K).", "By the fitted force constants, the lowest optical mode at Γ is 52 cm⁻¹, with 62% of its kinetic energy on Hf, 20% on Se (19% on Se2) and 18% on Cu; and the lowest mode of the waves that double the cell, at q = (0, 1/2, 1/2), is 30 cm⁻¹, moving the atoms mostly along a, with 57% of its kinetic energy on Hf and 37% on Se (30% on Se1). Under 40 cm⁻¹ the fit can be off by tens of cm⁻¹, and can hide a weak instability. A mode can be low because its atoms are heavy, so these shares needn't show which atom is held most loosely.", "A separate calculation of its harmonic spectrum, by frozen waves, found no imaginary mode at its own wavevectors."]}, "run_times": {"this_property": ["Drawing of randomly displaced supercells: 1 s on 4 vCPUs (Intel Xeon).", "r²SCAN single point, 104 runs (spin-polarised): from 38 s (42 atoms, 24 k-points) to 5.1 min (70 atoms, 30 k-points) on 16 vCPUs, summing to 3.2 h.", "phono3py and FourPhonon, phonon Boltzmann transport with three-phonon scattering and randomly sampled four-phonon processes, after a fit of force constants to given forces (14 atoms, 630 three-phonon q-points): 4.0 min on 16 vCPUs (AMD EPYC).", "Together these used 52 vCPU-hours."]}}